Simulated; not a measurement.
{"material": "Au(111) on Ti-ended Ti₅Si₃(0001) (Mn₅Si₃ structure)", "family": "metal films on ceramics with which they would react", "design": {"metal": "Au(111)", "substrate": "Ti5Si3(0001):Ti"}, "interface": "Au(111) on Ti-ended Ti₅Si₃(0001) (Mn₅Si₃ structure)", "metal_structure": "fcc", "model": "A clean film on a clean face, at 0 K. It is strained to a common cell with at least six of its atoms to a layer, and never to a smaller one or a multiple of that, even where the two lattices match, so it usually meets the face at many different sites. The work of adhesion is the work to part them, or twice the metal's surface energy if that is less. The contact angle follows from it by the Young–Dupré equation.", "method": "r²SCAN+rVV10 with PAW at 450 eV, in the DFT code. The learned potential PET-MAD searched for the face's reconstruction and the film's placing, and DFT relaxed the lowest that it found, with the ceramic's lower half held and the film's outer layers rigid. There is no dipole correction. Each material's crystal and surface energy, and an insulator's band edges, were calculated once beforehand, and aren't among this design's timed runs.", "check_against_measurements": {"summary": "This method failed its check. On 45 pairs that would react, changes in the work of adhesion were 1.3 J/m² from those of liquid drops, mostly read at second hand, where 0.45 was allowed and predicting none gives 0.94. Under half of the large changes had the right sign. The drops' works were divided by 0.78, for temperature. A real drop lies on the products of its reaction, while this film lies on the unreacted crystal. The angle was not scored, and the height and any barrier are unchecked.", "properties": {}}, "warnings": ["This face's ending names its highest atoms, or an ionic crystal's highest cation, which needn't make up its whole outer plane."], "caution": "Some of these results are doubtful; see the notes after them.", "work_of_adhesion_J_per_m2": 2.45, "work_to_part_J_per_m2": 3.44, "work_to_part_before_sides_relax_J_per_m2": 4.68, "work_to_part_by_PET_MAD_J_per_m2": 2.96, "given_back_as_sides_relax_J_per_m2": {"film": 0.93, "ceramic": 0.31}, "contact_angle_degrees": 0, "metal_surface_energy_J_per_m2": 1.22, "ceramic_surface_energy_mean_of_both_faces_J_per_m2": 2.35, "first_layer_above_highest_ceramic_atom_angstrom": 1.33, "first_layer_to_nearest_ceramic_atom": {"Au–Ti": {"least_angstrom": 2.69, "mean_angstrom": 3.05, "film_atoms": 7, "film_atoms_near_the_least": 6, "near_means_within_angstrom": 0.35}, "Au–Si": {"least_angstrom": 2.45, "mean_angstrom": 3.27, "film_atoms": 7, "film_atoms_near_the_least": 3, "near_means_within_angstrom": 0.35}}, "in_the_top_angstrom_of_a_cell_of_the_bare_face": "2 Ti", "area_angstrom2": 47.8, "film_principal_strains": [-0.0312, -0.0312], "angle_as_laid_between_film_shortest_in_plane_bond_and_face_shortest_repeat_degrees": 19.1, "k_mesh": [4, 4, 1], "crystals": ["Ti₅Si₃ is indexed in P63/mcm, with a = 7.432 Å, c = 5.100 Å, as DFT relaxed it. It started from the Crystallography Open Database's entry 1541130, which PET-MAD relaxed first."], "structure_relaxed_by_PET_MAD": {"cell_angstrom": [[-3.716, 6.436, 0.0], [-7.432, 0.0, 0.0], [0.0, 0.0, 29.428]], "elements": ["Ti", "Ti", "Ti", "Si", "Si", "Si", "Ti", "Ti", "Ti", "Ti", "Ti", "Si", "Si", "Si", "Ti", "Ti", "Ti", "Ti", "Ti", "Si", "Si", "Si", "Ti", "Ti", "Ti", "Ti", "Ti", "Si", "Si", "Si", "Ti", "Ti", "Au", "Au", "Au", "Au", "Au", "Au", "Au", "Au", "Au", "Au", "Au", "Au", "Au", "Au", "Au", "Au", "Au", "Au", "Au", "Au", "Au", "Au", "Au", "Au", "Au", "Au", "Au", "Au"], "positions_angstrom": [[-5.559, 0.001, 5.673], [-4.653, 4.814, 5.672], [-8.368, 1.624, 5.672], [-2.872, 0.001, 5.5], [-5.994, 2.489, 5.5], [-9.71, 3.949, 5.503], [-3.716, 2.146, 6.614], [-7.43, 4.292, 6.614], [-1.835, 0.001, 8.087], [-6.514, 1.591, 8.088], [-10.229, 4.846, 8.089], [-4.486, 0.0, 8.052], [-5.188, 3.886, 8.053], [-8.904, 2.551, 8.052], [-7.432, 4.291, 9.327], [-3.716, 2.145, 9.327], [-5.58, 0.0, 10.624], [-4.641, 4.834, 10.629], [-0.921, 1.597, 10.625], [-2.931, 0.003, 10.631], [-5.968, 2.54, 10.627], [-2.249, 3.895, 10.615], [-3.729, 2.15, 11.971], [-7.428, 4.302, 11.971], [-1.889, -0.002, 13.156], [-6.487, 1.638, 13.15], [-2.788, 4.822, 13.075], [-8.176, 6.441, 13.106], [-5.204, 3.869, 13.116], [-1.496, 2.591, 13.052], [-7.488, 4.266, 14.695], [-3.66, 2.191, 14.691], [-9.658, 8.953, 16.091], [-6.648, 6.418, 16.108], [-8.214, 11.315, 15.283], [-5.922, 10.27, 16.518], [-12.07, 8.029, 15.237], [-13.121, 12.764, 15.256], [-10.834, 10.751, 17.73], [-10.016, 8.537, 19.158], [-7.61, 8.36, 17.742], [-6.037, 6.536, 19.137], [-7.946, 10.817, 19.06], [-12.836, 9.342, 19.166], [-11.177, 6.606, 17.464], [-12.675, 12.313, 19.071], [-10.957, 11.739, 21.561], [-8.834, 9.9, 21.561], [-6.71, 8.062, 21.561], [-4.587, 6.223, 21.561], [-13.611, 10.82, 21.561], [-11.488, 8.981, 21.561], [-9.365, 7.142, 21.561], [-9.895, 8.674, 23.928], [-7.772, 6.836, 23.928], [-9.365, 11.433, 23.928], [-7.241, 9.594, 23.928], [-12.55, 7.755, 23.928], [-14.142, 12.352, 23.928], [-12.019, 10.513, 23.928]]}, "structure_relaxed_by_DFT": {"cell_angstrom": [[-3.716, 6.436, 0.0], [-7.432, 0.0, 0.0], [0.0, 0.0, 29.428]], "elements": ["Ti", "Ti", "Ti", "Si", "Si", "Si", "Ti", "Ti", "Ti", "Ti", "Ti", "Si", "Si", "Si", "Ti", "Ti", "Ti", "Ti", "Ti", "Si", "Si", "Si", "Ti", "Ti", "Ti", "Ti", "Ti", "Si", "Si", "Si", "Ti", "Ti", "Au", "Au", "Au", "Au", "Au", "Au", "Au", "Au", "Au", "Au", "Au", "Au", "Au", "Au", "Au", "Au", "Au", "Au", "Au", "Au", "Au", "Au", "Au", "Au", "Au", "Au", "Au", "Au"], "positions_angstrom": [[-5.559, 0.001, 5.673], [-4.653, 4.814, 5.672], [-8.368, 1.624, 5.672], [-2.872, 0.001, 5.5], [-5.994, 2.489, 5.5], [-9.71, 3.949, 5.503], [-3.716, 2.146, 6.614], [-7.43, 4.292, 6.614], [-1.835, 0.001, 8.087], [-6.514, 1.591, 8.088], [-10.229, 4.846, 8.089], [-4.486, 0.0, 8.052], [-5.188, 3.886, 8.053], [-8.904, 2.551, 8.052], [-7.432, 4.291, 9.327], [-3.716, 2.145, 9.327], [-5.594, 0.002, 10.598], [-4.636, 4.847, 10.597], [-0.918, 1.59, 10.594], [-2.942, 0.007, 10.609], [-5.966, 2.551, 10.608], [-2.242, 3.886, 10.598], [-3.737, 2.159, 11.934], [-7.426, 4.315, 11.935], [-1.871, 0.009, 13.073], [-6.5, 1.631, 13.075], [-2.806, 4.862, 12.988], [-8.179, 6.451, 13.097], [-5.207, 3.878, 13.107], [-1.505, 2.611, 13.02], [-7.474, 4.282, 14.607], [-3.678, 2.183, 14.608], [-9.675, 8.939, 15.998], [-6.644, 6.419, 16.044], [-8.216, 11.308, 15.261], [-5.932, 10.279, 16.454], [-12.098, 8.054, 15.188], [-13.113, 12.747, 15.241], [-10.84, 10.734, 17.637], [-9.98, 8.54, 19.0], [-7.622, 8.371, 17.64], [-6.107, 6.491, 18.992], [-7.917, 10.84, 18.913], [-12.81, 9.241, 18.985], [-11.231, 6.66, 17.383], [-12.728, 12.259, 18.903], [-10.949, 11.708, 21.332], [-8.825, 9.869, 21.332], [-6.702, 8.03, 21.332], [-4.579, 6.191, 21.332], [-13.603, 10.788, 21.332], [-11.48, 8.95, 21.332], [-9.356, 7.111, 21.332], [-9.887, 8.643, 23.699], [-7.764, 6.804, 23.699], [-9.356, 11.402, 23.699], [-7.233, 9.563, 23.699], [-12.541, 7.724, 23.699], [-14.134, 12.321, 23.699], [-12.01, 10.482, 23.699]]}, "work_of_adhesion_is_capped": "The calculated work to part is larger than the metal's own work of cohesion, so the work of adhesion is the latter. The work to part is the interface's, and a margin of under about 0.1 J/m² doesn't settle which would break first.", "notes_on_the_results": {"known_limit": "The work to part is the strained film's, while the metal's surface energy is the unstrained one. The contact angle, the cap on the work of adhesion and any interface energy therefore mix the two, and may be biased where the strain changes the film's area by over 5%, as it does in this cell. The size of that bias wasn't calculated. ", "warnings": ["The first layer's atoms have moved sideways against one another by 0.7 Å in rms, so that layer has turned or rearranged under the rest of the film, and the results are for that structure. In PET-MAD this placing takes 2.96 J/m² to part, against a median of 2.83 for all 16.", "Relaxed from where they part, the two sides would give 4.09 J/m². The work to part is less, since a side lies lower when it's relaxed as it was first made.", "In every placing that PET-MAD tried, some atom left its layer, so this interface is not abrupt.", "By PET-MAD's energies of known phases, these two would react, by 0.08 eV an atom. This is their contact before any new phase has grown."]}, "run_times": ["search of a film's placings with PET-MAD (60 atoms): 69 s on 16 vCPUs (AMD EPYC).", "r²SCAN+rVV10 relaxation of a slab, 5 runs (28 to 60 atoms): 48 to 565 s each on 16 vCPUs (AMD EPYC, Intel Xeon)."]}